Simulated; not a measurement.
{"material": "amorphous SiO₂/largely crystalline HfO₂ with an oxide layer of 75% Li and 25% Na", "family": "dipole layers between amorphous silica and largely crystalline hafnia", "design": {"dopant": "Li", "codopant": "Na", "share": 25}, "added_cations_1e14_per_cm2": {"Li": 5.44, "Na": 1.81}, "method": "Learned potentials made this structure. NEP89 quenched the two films, and PET-MAD relaxed them, and then, with every mass set to 25 u, melted the middle of the stack at 5000 K, held it at 3200 K for 4.5 ps, cooled it to 1400 K in 9 ps and then to 100 K, and relaxed it. r²SCAN at 500 eV (PAW, Γ point, dipole correction) then relaxed it for up to 12 steps, towards 0.12 eV/Å. Atoms tagged 0 stayed where the potentials put them, and those tagged 2 moved as one body. The undoped stacks' and crystalline oxides' values were calculated beforehand in the DFT code, with the same PAW files. A threshold shift is the vacuum step of a blank, which is the same stack with a layer of HfO₂, less this stack's.", "check_against_measurements": "This method missed its check: for six elements, differences between mean shifts were 0.32 V off, where 0.25 was allowed and predicting no change gives 0.44. That supports a large change's direction, and not its size. The other quantities are unchecked. No measured shift was compared for Li. No measured shift was compared for Na.", "limits": "There is no silicon channel, gate metal or fixed charge, and the layer was put at the interface by hand. The potentials have no explicit long-range electrostatics. PET-MAD's energies favour large dipoles more than r²SCAN's do, so it probably exaggerates differences between layers. The slab's free faces can set its gap. The melt's height is fixed by an assumed volume for each oxide, which the added thickness mostly repeats.", "note": "This is one small glass. Its step scatters from glass to glass by 0.6 to 1.2 V, depending on the layer, so only the mean of many is a prediction. A state's shares are as the DFT code divides it among the atoms, and another division would give other shares.", "zero_of_the_shifts": "The blank only adds HfO₂ to HfO₂, which should shift nothing, yet its vacuum step lies 0.26 ± 0.05 V from that of the stack with no layer, for an unknown cause. So the zero of these shifts is unsure by about that much, and those from the blank were mostly more negative than the measured ones.", "threshold_shift_of_all_cells_V": {"mean": -1.028, "standard_error": 0.078, "cells": 127, "mean_from_the_stack_with_no_layer": -0.762}, "r2SCAN": {"vacuum_step_hafnia_less_silica_eV": -1.584, "slab_gap_eV": 3.643, "highest_filled_state_shares": {"O": 0.93, "Si": 0.04, "Hf": 0.01, "Li": 0.01, "Na": 0.01}, "lowest_empty_state_shares": {"O": 0.4, "Si": 0.0, "Hf": 0.6, "Li": 0.0, "Na": 0.0}, "threshold_shift_V": 0.013, "largest_force_left_eV_per_angstrom": 0.073, "dopants": {"Li": {"effective_coordination_number": 2.74, "oxygen_bond_angstrom": 1.92, "share_of_its_oxygens_on_Si": 0.92, "share_of_its_oxygens_on_Hf": 0.25}, "Na": {"effective_coordination_number": 3.79, "oxygen_bond_angstrom": 2.351, "share_of_its_oxygens_on_Si": 0.67, "share_of_its_oxygens_on_Hf": 0.56}}, "Si_O_Si_bridges": 40, "oxygens_on_one_Si": 16, "O_O_bonds": 0}, "structure_from_the_learned_potentials": {"cell_angstrom": [10.5, 10.5, 28.0], "elements": "O Si Si O O Si Si O O Si O O O O O O Si Si O O O O O Si O O O O O Si O O Si Si Si O O O O O Si O Si O O Si O Si O O O O O O Si Si Si O Si O Si O O O O O Si Si Si O O O O O O O Hf O O Hf Hf O Hf O Hf O O Hf O O O Hf O O Hf O Hf O O Hf O O O O Hf O O O Hf Hf O O O Hf O Hf O Hf O O O Hf O Hf O Hf O O O Hf O O Hf O O Hf O Hf O O O Hf O O O Li Na Li Li Li Li O O Na Li O", "tags": "011101101001001000001100111100000101100011010011010001100011010011011000122121121211212112122221111211222212211222212111211221121211122122112122111111111111", "positions_angstrom": [[3.617, 1.126, 7.547], [2.486, 3.328, 13.094], [1.587, 1.173, 11.037], [8.414, 4.15, 10.74], [2.63, 7.328, 5.72], [2.963, 6.12, 17.897], [7.629, 2.806, 11.033], [6.095, 4.151, 5.958], [8.846, 4.277, 17.055], [1.507, 3.139, 6.343], [9.418, 0.23, 6.174], [1.814, 8.187, 10.108], [2.141, 4.634, 6.104], [0.182, 6.115, 6.166], [6.114, 2.894, 10.324], [10.441, 2.784, 6.011], [6.279, 2.517, 6.148], [1.749, 6.162, 6.496], [7.219, 9.412, 7.026], [8.988, 1.961, 8.097], [4.189, 8.564, 11.023], [1.471, 9.53, 18.823], [2.459, 2.173, 5.447], [8.832, 9.543, 7.127], [8.526, 8.253, 13.251], [3.4, 7.492, 17.12], [2.23, 7.595, 12.562], [4.018, 0.043, 12.746], [9.32, 8.074, 6.731], [2.61, 7.685, 8.816], [4.846, 8.746, 6.487], [6.202, 2.205, 7.747], [6.778, 5.261, 6.948], [7.599, 9.427, 13.862], [9.443, 6.507, 7.102], [0.283, 1.155, 10.055], [5.642, 1.28, 14.393], [1.699, 2.822, 7.938], [9.465, 6.393, 8.734], [7.808, 2.2, 5.696], [2.629, 8.753, 11.48], [6.041, 6.49, 10.899], [3.26, 8.761, 6.264], [1.851, 4.857, 12.907], [5.09, 1.649, 5.431], [9.194, 1.832, 6.472], [8.265, 1.391, 10.483], [4.769, 10.399, 14.103], [9.324, 9.931, 8.626], [0.104, 6.293, 11.444], [3.969, 6.852, 9.13], [2.619, 8.9, 7.742], [6.53, 4.688, 8.448], [2.848, 1.61, 10.049], [7.13, 1.761, 13.909], [3.077, 2.262, 8.574], [6.088, 8.315, 7.393], [6.265, 6.781, 6.903], [1.155, 6.316, 12.672], [3.936, 3.268, 12.494], [3.602, 1.123, 5.916], [7.146, 2.751, 12.602], [8.343, 5.433, 6.603], [1.749, 6.509, 8.104], [1.81, 10.162, 11.58], [0.826, 4.026, 16.701], [5.746, 3.326, 8.825], [9.346, 0.952, 9.34], [5.112, 7.515, 10.137], [5.972, 8.356, 9.026], [3.092, 10.142, 5.414], [4.138, 3.494, 8.674], [1.638, 0.868, 16.887], [0.29, 7.867, 20.563], [0.339, 9.619, 22.518], [9.138, 0.866, 17.003], [1.704, 9.617, 21.043], [3.865, 9.841, 15.385], [8.295, 9.435, 15.341], [6.953, 2.61, 21.061], [10.484, 7.922, 18.442], [5.542, 0.865, 20.573], [7.863, 2.518, 17.168], [4.129, 2.419, 17.913], [9.545, 4.361, 22.153], [8.899, 7.858, 17.137], [8.397, 9.614, 22.583], [10.389, 4.237, 18.445], [2.422, 2.92, 14.695], [8.065, 4.36, 20.775], [6.563, 0.78, 17.025], [6.953, 6.111, 21.061], [3.14, 9.615, 22.577], [8.399, 6.114, 22.583], [1.704, 2.616, 21.04], [6.599, 9.551, 18.962], [5.227, 7.89, 18.501], [7.901, 2.508, 15.1], [6.357, 4.431, 16.962], [6.956, 9.612, 21.057], [8.371, 6.222, 15.274], [0.792, 8.357, 16.51], [5.583, 2.61, 22.534], [5.538, 4.36, 20.575], [1.703, 6.117, 21.043], [2.819, 7.867, 20.759], [9.479, 6.085, 18.652], [8.068, 7.862, 20.77], [9.543, 7.863, 22.153], [5.147, 4.235, 18.439], [3.354, 4.713, 17.187], [5.539, 7.856, 20.574], [8.398, 2.61, 22.586], [9.545, 0.864, 22.152], [5.584, 6.109, 22.534], [2.489, 9.492, 16.903], [0.288, 4.366, 20.561], [5.267, 0.858, 18.5], [1.415, 2.637, 18.864], [9.419, 9.651, 18.788], [0.34, 2.616, 22.519], [2.366, 2.852, 16.674], [4.118, 9.714, 18.212], [4.286, 4.364, 22.155], [5.583, 9.613, 22.524], [9.556, 7.726, 15.099], [1.541, 6.198, 18.693], [2.822, 0.865, 20.757], [6.646, 6.182, 18.954], [4.287, 7.863, 22.155], [9.332, 2.535, 18.757], [6.342, 7.83, 16.896], [0.129, 0.907, 18.434], [2.818, 4.369, 20.759], [0.339, 6.114, 22.519], [7.939, 9.711, 17.353], [0.293, 0.87, 20.561], [4.288, 0.863, 22.154], [5.985, 9.18, 14.048], [6.551, 2.621, 18.911], [8.07, 0.863, 20.766], [7.812, 6.02, 17.257], [3.141, 2.616, 22.57], [3.141, 6.117, 22.574], [1.484, 2.273, 12.224], [9.943, 5.035, 10.1], [9.789, 4.316, 14.914], [8.957, 6.717, 12.302], [7.488, 5.664, 9.878], [0.035, 7.395, 9.891], [4.428, 1.639, 11.823], [4.169, 6.1, 19.0], [0.301, 6.62, 14.028], [5.466, 4.731, 12.187], [5.154, 8.154, 15.464], [7.821, 0.409, 13.272]]}, "structure_after_r2SCAN": {"cell_angstrom": [10.5, 10.5, 28.0], "elements": "O Si Si O O Si Si O O Si O O O O O O Si Si O O O O O Si O O O O O Si O O Si Si Si O O O O O Si O Si O O Si O Si O O O O O O Si Si Si O Si O Si O O O O O Si Si Si O O O O O O O Hf O O Hf Hf O Hf O Hf O O Hf O O O Hf O O Hf O Hf O O Hf O O O O Hf O O O Hf Hf O O O Hf O Hf O Hf O O O Hf O Hf O Hf O O O Hf O O Hf O O Hf O Hf O O O Hf O O O Li Na Li Li Li Li O O Na Li O", "tags": "011101101001001000001100111100000101100011010011010001100011010011011000122121121211212112122221111211222212211222212111211221121211122122112122111111111111", "positions_angstrom": [[3.617, 1.126, 7.547], [2.533, 3.314, 12.997], [1.6, 1.146, 11.018], [8.45, 4.138, 10.654], [2.63, 7.328, 5.72], [3.048, 6.104, 17.765], [7.661, 2.807, 10.981], [6.095, 4.151, 5.958], [8.92, 4.254, 16.949], [1.507, 3.139, 6.343], [9.418, 0.23, 6.174], [1.807, 8.19, 10.098], [2.141, 4.634, 6.104], [0.182, 6.115, 6.166], [6.129, 2.876, 10.313], [10.441, 2.784, 6.011], [6.279, 2.517, 6.148], [1.749, 6.162, 6.496], [7.219, 9.412, 7.026], [8.988, 1.961, 8.097], [4.194, 8.535, 11.03], [1.564, 9.5, 18.69], [2.459, 2.173, 5.447], [8.832, 9.543, 7.127], [8.624, 8.282, 13.131], [3.478, 7.48, 16.997], [2.242, 7.574, 12.544], [4.093, 0.115, 12.644], [9.32, 8.074, 6.731], [2.61, 7.685, 8.816], [4.846, 8.746, 6.487], [6.202, 2.205, 7.747], [6.778, 5.261, 6.948], [7.685, 9.45, 13.74], [9.443, 6.507, 7.102], [0.3, 1.127, 10.037], [5.737, 1.285, 14.324], [1.699, 2.822, 7.938], [9.465, 6.393, 8.734], [7.808, 2.2, 5.696], [2.63, 8.732, 11.459], [6.061, 6.474, 10.874], [3.26, 8.761, 6.264], [1.879, 4.834, 12.836], [5.09, 1.649, 5.431], [9.194, 1.832, 6.472], [8.28, 1.375, 10.471], [4.859, 10.421, 13.984], [9.324, 9.931, 8.626], [0.127, 6.282, 11.399], [3.969, 6.852, 9.13], [2.619, 8.9, 7.742], [6.53, 4.688, 8.448], [2.86, 1.579, 10.033], [7.214, 1.774, 13.831], [3.077, 2.262, 8.574], [6.088, 8.315, 7.393], [6.265, 6.781, 6.903], [1.182, 6.287, 12.621], [3.959, 3.273, 12.347], [3.602, 1.123, 5.916], [7.204, 2.789, 12.554], [8.343, 5.433, 6.603], [1.749, 6.509, 8.104], [1.824, 10.145, 11.594], [0.911, 3.994, 16.58], [5.746, 3.326, 8.825], [9.358, 0.945, 9.33], [5.122, 7.502, 10.13], [5.972, 8.356, 9.026], [3.092, 10.142, 5.414], [4.138, 3.494, 8.674], [1.731, 0.848, 16.766], [0.369, 7.842, 20.428], [0.417, 9.593, 22.383], [9.241, 0.835, 16.875], [1.783, 9.591, 20.908], [3.968, 9.831, 15.26], [8.338, 9.43, 15.232], [7.032, 2.584, 20.926], [10.572, 7.903, 18.308], [5.621, 0.839, 20.438], [7.966, 2.483, 17.065], [4.225, 2.401, 17.766], [9.624, 4.336, 22.018], [8.979, 7.848, 17.019], [8.476, 9.589, 22.448], [10.47, 4.212, 18.317], [2.522, 2.907, 14.593], [8.143, 4.334, 20.64], [6.658, 0.762, 16.914], [7.032, 6.086, 20.926], [3.219, 9.589, 22.442], [8.478, 6.089, 22.448], [1.783, 2.59, 20.905], [6.676, 9.526, 18.833], [5.302, 7.876, 18.363], [8.0, 2.507, 15.015], [6.426, 4.439, 16.819], [7.035, 9.586, 20.922], [8.427, 6.228, 15.156], [0.87, 8.357, 16.373], [5.662, 2.585, 22.398], [5.616, 4.334, 20.44], [1.782, 6.091, 20.908], [2.898, 7.842, 20.624], [9.563, 6.069, 18.521], [8.147, 7.836, 20.634], [9.622, 7.838, 22.018], [5.237, 4.23, 18.295], [3.438, 4.696, 17.062], [5.618, 7.83, 20.439], [8.477, 2.584, 22.451], [9.624, 0.838, 22.017], [5.663, 6.083, 22.399], [2.577, 9.48, 16.764], [0.367, 4.34, 20.426], [5.349, 0.846, 18.367], [1.504, 2.615, 18.737], [9.51, 9.631, 18.672], [0.419, 2.591, 22.384], [2.457, 2.833, 16.559], [4.198, 9.711, 18.074], [4.365, 4.339, 22.02], [5.662, 9.587, 22.389], [9.616, 7.731, 14.993], [1.627, 6.179, 18.557], [2.9, 0.839, 20.622], [6.722, 6.164, 18.819], [4.365, 7.838, 22.02], [9.425, 2.501, 18.637], [6.412, 7.823, 16.765], [0.223, 0.874, 18.297], [2.896, 4.343, 20.624], [0.418, 6.089, 22.384], [8.024, 9.691, 17.244], [0.371, 0.844, 20.426], [4.367, 0.838, 22.018], [6.068, 9.199, 13.89], [6.633, 2.613, 18.779], [8.149, 0.837, 20.631], [7.895, 6.0, 17.131], [3.22, 2.59, 22.435], [3.22, 6.092, 22.439], [1.49, 2.26, 12.188], [9.99, 5.016, 10.052], [9.864, 4.297, 14.799], [8.977, 6.704, 12.23], [7.527, 5.67, 9.838], [0.028, 7.414, 9.876], [4.475, 1.662, 11.665], [4.245, 6.084, 18.876], [0.338, 6.556, 13.982], [5.536, 4.709, 12.155], [5.244, 8.176, 15.327], [7.926, 0.44, 13.183]]}, "run_times": ["melt and quench of 2 cells with the learned potential PET-MAD, 64 runs (156 atoms): 2,222 to 4,991 s each on 4 vCPUs (AMD EPYC, Intel Xeon).", "r²SCAN relaxation, 127 runs (156 atoms): 95 to 758 s each on 16 vCPUs (AMD EPYC, Intel Xeon).", "HSE06 single point, 4 runs (156 atoms): 324 to 595 s each on 16 vCPUs (AMD EPYC, Intel Xeon)."]}